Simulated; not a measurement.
{"formula": "Ba2CaAl2As4", "space_group": "C2/m", "property": "point defect", "of": {"defect": "Li on Ca's site"}, "method": {"name": "r²SCAN+rVV10 supercell at one k-point, searched from several starting structures in PBEsol, corrected for its size, and set against HSE06's band edges", "program": "VASP 6.6.1, with our DFT code for the band edges and the permittivity, and pydefect 0.10.1 for the correction", "known_error": "Twenty-four acceptors' levels were 0.26 eV from measured ones on average, and mostly too deep; formation energies were 0.5 eV off for Schottky and Frenkel pairs, nearly all in halides, and a like calculation of neutral oxygen vacancies was 0.8 eV off."}, "notes": ["Charges from +1 to −1 were calculated, in a supercell of 54 atoms whose images lie 11.0 Å apart. There, at one mean-value k-point, away from Γ, VASP relaxed ten defect structures with PBEsol, and then, with r²SCAN+rVV10, the best at each charge that the defect held. A relaxation stops, often at its first step in the second functional, once it is predicted to gain under 4 meV more in the first or 8 meV in the second, and that gain is counted. One that runs out of steps may have up to 50 meV left. The size correction (after Kumagai and Oba) uses a static permittivity of 15.1 to 17.9 by axis.", "Only the nearest neighbours are listed, so longer bonds may be left out."], "caution": "The crystal's structure or ground state is in some doubt; see the notes after the results.", "values": {"host_band_gap_eV": 0.84, "stable_charges": [0, -1], "transition_levels": [{"charges": "0/-1", "above_valence_band_eV": 0.04, "below_conduction_band_eV": 0.8, "kind": "shallow acceptor"}], "formation_energy_with_fermi_level_at_valence_band_top_eV": {"+1": 1.6, "0": 1.4, "-1": 1.44}, "formation_energy_with_fermi_level_in_mid_gap_eV": 1.02, "growth_for_these_energies": {"favours_the_defect": "most", "chemical_potentials_from_elements_at_0_K_eV": {"Li": -1.29, "Ca": -2.45}, "in_equilibrium_with": ["solid Ba₃Al₂As₄ from the Materials Project", "solid Ca₃Al₂As₄ (structure by analogy)", "solid BaAs₂ from the Materials Project", "solid Ba₃Al₃As₅ from the Materials Project", "solid LiBaAlAs₂ from our own calculations"]}}, "structure": {"cell": {"a": 15.914, "b": 4.129, "c": 7.767, "beta": 109.65}, "sites": [["Ba", "4i", 0.1235, 0, 0.5445], ["Ca", "2a", 0, 0, 0], ["Al", "4i", 0.3296, 0, 0.0231], ["As", "4i", 0.2106, 0, 0.181], ["As", "4i", 0.475, 0, 0.2502]], "relaxed_in": "r²SCAN+rVV10", "starting_structure": "a calculated one from the Alexandria database"}, "ground_state": {"method": "r²SCAN+rVV10", "program": "our DFT code", "energy_above_hull_meV_per_atom": 5, "magnetic_order": "none"}, "notes_on_the_results": {"notes": ["Aligned by the mean electrostatic potential, HSE06's valence-band top lies 0.21 eV below r²SCAN+rVV10's, and its conduction-band bottom 0.09 eV above r²SCAN+rVV10's, whose gap is 0.53 eV with the supercell's settings. Unless it is said below, a deep level stays put while those edges move, so its depth changes by that edge's shift.", "The level (0/−1) is shallow: no deeper state of its hole was found by a search that began in PBEsol, and a hydrogen-like model with a calculated band mass of 0.73 free-electron masses binds it by roughly 0.035 eV. No positive state was found to be stable in the gap (though the crossing (+1/−1) lies only 0.08 eV inside the valence band).", "At a charge of −1, it has 6 As at 2.88 to 3.23 Å and 4 Al at 3.39 to 3.44 Å, where Ca had 6 As at 2.95 to 3.17 Å and 4 Al at 3.46 Å.", "At a charge of +1 it or the atoms near it can rearrange, but the best such structure that was found misses being stable by 0.20 eV where it comes nearest: it has 5 As at 2.58 to 3.30 Å and 4 Al at 3.10 to 3.50 Å, where Ca had 6 As at 2.95 to 3.17 Å and 4 Al at 3.46 Å (of which 1 As is now 3.75 Å away), and lies 0.5 Å off the site, and one Al atom has moved 1.4 Å off its site, and two As have formed a bond of 2.57 Å.", "These energies put the crystal 5 meV per atom above its competing phases of other formulas, which is within the functional's error, so it is taken as level with them, which narrows the chemical potentials' range or fixes them.", "The remaining notes are on the crystal's structure and ground state.", "At its size, the gap in r²SCAN+rVV10 is typically 20 to 40% too narrow, by our tests, and can be under half the real one."]}, "run_times": {"this_property": ["Our DFT code, r²SCAN single point, 2 runs (9 atoms): 9 s (48 k-points) and 16 s (160 k-points) on 4 vCPUs (AMD EPYC).", "Our DFT code, r²SCAN single point with band energies (9 atoms, 96 k-points, bands at 178 k-points): 15 s on 16 vCPUs (AMD EPYC).", "Our DFT code, r²SCAN single point with band energies, 2 runs (9 atoms, 96 k-points): 19 s (bands at 32 k-points) and 19 s (bands at 26 k-points) on 4 vCPUs (AMD EPYC).", "Our DFT code, HSE06 single point with band energies (9 atoms, 80 k-points, bands at 2 k-points): 2.4 min on 16 vCPUs (AMD EPYC).", "Our DFT code, r²SCAN single point with band energies (9 atoms, 80 k-points, bands at 4 k-points): 10 s on 4 vCPUs (AMD EPYC).", "Our DFT code, r²SCAN DFPT Γ-point phonons, permittivity and Born charges with their ground state (9 atoms, 160 k-points, further k-points of its own for the field's response): 95 s on 16 vCPUs (AMD EPYC).", "pydefect, finite-size charge corrections, 9 runs: 2 s each on 4 vCPUs (Intel Xeon), summing to 18 s.", "Its runs, timed or not, include those on the perfect crystal, and any on an element, but not those behind its hull of competing phases."]}}